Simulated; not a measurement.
{"material": "amorphous SiO₂/largely crystalline HfO₂ with an oxide layer of Hg, at 10.9×10¹⁴ cations/cm²", "family": "thinner and thicker dipole layers between amorphous silica and largely crystalline hafnia", "design": {"dopant": "Hg", "codopant": null, "share": 50, "cations": 12}, "added_cations_1e14_per_cm2": {"Hg": 10.88}, "method": "Learned potentials made this structure. NEP89 quenched the two films, and PET-MAD relaxed them, and then, with every mass set to 25 u, melted the middle of the stack at 5000 K, held it at 3200 K for 4.5 ps, cooled it to 1400 K in 9 ps and then to 100 K, and relaxed it. r²SCAN at 500 eV (PAW, Γ point, dipole correction) then relaxed it for up to 12 steps, towards 0.12 eV/Å. Atoms tagged 0 stayed where the potentials put them, and those tagged 2 moved as one body. The undoped stacks' and crystalline oxides' values were calculated beforehand in the DFT code, with the same PAW files. A threshold shift is the vacuum step of a blank, which is the same stack with a layer of HfO₂, less this stack's. The blank's layer has as many cations as this one. What HSE06 adds to the blank is taken from a blank with eight. No cell was tested for whether bonds still join the silica to the hafnia.", "check_against_measurements": "At this dose the method failed its check. With La, Al and Y, mean shifts from the blank were 0.37 V off, where predicting no shift gives 0.29, though the three came out in the measured order. From the stack with no layer, which wasn't the check's zero, they were 0.20 V off. The measured values were interpolated or scaled from other doses, and the other elements and quantities are unchecked at this one. No measured shift was compared for Hg.", "limits": "There is no silicon channel, gate metal or fixed charge, and the layer was put at the interface by hand. The potentials have no explicit long-range electrostatics. PET-MAD's energies favour large dipoles more than r²SCAN's do, so it probably exaggerates differences between layers. The slab's free faces can set its gap. The melt's height is fixed by an assumed volume for each oxide, which the added thickness mostly repeats.", "note": "This is one small glass. Its step scatters from glass to glass by 0.6 to 1.2 V, depending on the layer, so only the mean of many is a prediction. A state's shares are as the DFT code divides it among the atoms, and another division would give other shares.", "zero_of_the_shifts": "The blank only adds HfO₂ to HfO₂, which should shift nothing, yet its vacuum step lies 0.41 ± 0.05 V from that of the stack with no layer, for an unknown cause. So the zero of these shifts is unsure by about that much, and those from the blank were mostly more negative than the measured ones.", "left_out_of_the_mean_because": "the gap was under 0.2 eV", "r2SCAN": {"vacuum_step_hafnia_less_silica_eV": -1.002, "slab_gap_eV": 0.027, "highest_filled_state_shares": {"O": 0.89, "Si": 0.0, "Hf": 0.03, "Hg": 0.08}, "lowest_empty_state_shares": {"O": 0.85, "Si": 0.0, "Hf": 0.03, "Hg": 0.12}, "threshold_shift_V": -0.255, "largest_force_left_eV_per_angstrom": 0.114, "dopants": {"Hg": {"effective_coordination_number": 2.56, "oxygen_bond_angstrom": 2.191, "share_of_its_oxygens_on_Si": 0.25, "share_of_its_oxygens_on_Hf": 0.71}}, "Si_O_Si_bridges": 47, "oxygens_on_one_Si": 3, "O_O_bonds": 1}, "structure_from_the_learned_potentials": {"cell_angstrom": [10.5, 10.5, 30.0], "elements": "O Si Si O O Si Si O O Si O O Si O O O O O Si O O O O O O O O O Si O O Si O O O Si Si O O O Si O O O Si O O Si O O Si Si Si O Si O O O O Si O O Si Si Si O Si Si O O O O Hf Hf O Hf Hf O O O Hf Hf O O O O O O O O O O Hf O O O Hf Hf Hf O O O O O O Hf O Hf O O O O O O O O O Hf Hf Hf O O O Hf O O O Hf O O Hf Hf Hf O O Hf O O Hf O O Hf O Hf Hg Hg O Hg O Hg Hg O Hg Hg O Hg Hg O O Hg Hg Hg O O O O O O", "tags": "100010111110100100110000101010101110111100001000010111000110101000100110121112112212122212122221121221112221121211222221211111121211212222111122111111111111111111111111", "positions_angstrom": [[10.293, 0.063, 9.813], [2.773, 7.508, 5.926], [5.548, 6.995, 6.73], [3.584, 1.217, 7.671], [2.605, 1.208, 9.928], [3.217, 6.475, 8.437], [0.063, 4.966, 10.39], [3.031, 2.654, 12.019], [4.63, 10.083, 9.72], [4.857, 9.789, 11.326], [8.286, 2.54, 9.01], [2.497, 7.604, 7.526], [2.512, 1.214, 11.536], [8.548, 8.969, 5.768], [0.393, 4.509, 6.505], [0.526, 8.878, 11.837], [6.854, 7.806, 7.242], [10.115, 5.268, 8.868], [4.031, 1.0, 9.177], [5.007, 8.246, 11.682], [9.142, 8.653, 8.339], [6.147, 5.694, 5.969], [2.276, 0.732, 5.539], [8.913, 0.657, 7.305], [1.436, 4.119, 10.593], [10.33, 0.14, 5.161], [0.974, 0.929, 12.001], [8.212, 4.478, 7.212], [10.416, 10.309, 11.412], [4.796, 1.503, 5.389], [9.288, 4.138, 10.976], [2.027, 4.667, 6.459], [2.733, 6.747, 9.984], [8.894, 10.43, 11.99], [5.158, 2.089, 9.628], [0.05, 9.358, 8.759], [5.367, 3.69, 9.417], [4.127, 6.979, 14.299], [6.206, 0.028, 11.912], [2.333, 7.493, 12.35], [6.69, 4.342, 6.669], [7.545, 0.778, 5.045], [4.416, 7.71, 5.774], [2.776, 3.269, 6.049], [7.573, 0.567, 11.259], [5.593, 3.934, 7.812], [2.401, 5.958, 5.491], [9.656, 5.201, 7.32], [9.346, 6.672, 6.709], [7.695, 2.156, 11.518], [8.824, 0.057, 5.773], [2.92, 4.104, 11.266], [1.445, 7.508, 10.89], [0.953, 8.303, 9.536], [1.202, 10.078, 5.866], [2.55, 5.073, 7.947], [4.798, 6.534, 8.091], [0.299, 6.347, 11.175], [4.053, 4.321, 10.106], [6.364, 1.635, 5.802], [6.69, 4.211, 10.214], [6.475, 1.238, 7.384], [8.025, 3.304, 10.432], [3.366, 1.736, 6.156], [7.773, 1.135, 8.368], [0.888, 9.844, 7.457], [2.922, 6.39, 13.393], [8.456, 7.984, 7.034], [6.737, 3.186, 5.557], [3.229, 5.104, 12.477], [7.509, 0.2, 9.663], [1.851, 8.677, 5.273], [4.568, 0.218, 20.604], [4.505, 2.216, 24.529], [9.744, 9.859, 21.397], [6.852, 2.222, 19.144], [1.834, 5.553, 19.674], [2.754, 1.068, 24.953], [5.782, 2.006, 20.804], [7.191, 9.59, 18.598], [2.752, 10.134, 23.426], [6.257, 10.132, 23.424], [8.995, 0.555, 15.936], [4.504, 3.469, 22.947], [7.069, 5.894, 18.307], [6.257, 8.759, 24.894], [9.755, 8.758, 24.906], [8.015, 8.721, 22.943], [1.267, 3.533, 19.109], [2.752, 6.32, 24.955], [4.846, 8.511, 19.722], [4.505, 0.744, 23.138], [9.752, 4.878, 23.43], [8.004, 5.997, 23.135], [6.256, 1.067, 24.952], [1.676, 7.472, 20.194], [8.624, 5.539, 19.814], [4.504, 7.467, 24.526], [4.517, 9.13, 17.765], [0.996, 8.721, 22.943], [8.007, 3.471, 22.946], [0.934, 0.368, 19.324], [6.75, 2.44, 17.005], [2.753, 8.45, 16.892], [1.004, 0.748, 23.137], [2.751, 4.88, 23.433], [4.503, 5.994, 23.14], [1.019, 9.243, 20.726], [7.581, 7.281, 20.398], [6.256, 3.509, 24.9], [9.868, 8.738, 19.141], [8.007, 0.748, 23.134], [10.273, 5.901, 18.894], [9.713, 4.734, 21.302], [1.003, 3.47, 22.95], [2.75, 8.76, 24.894], [6.254, 6.319, 24.953], [8.007, 2.214, 24.528], [6.254, 4.881, 23.43], [5.58, 6.622, 19.559], [4.505, 8.719, 22.943], [6.051, 5.045, 21.012], [3.279, 2.003, 20.592], [3.45, 6.413, 16.267], [4.976, 1.726, 15.19], [2.68, 4.678, 21.331], [3.679, 0.231, 18.724], [8.006, 7.467, 24.525], [5.291, 9.49, 15.97], [9.75, 3.507, 24.904], [2.28, 1.756, 18.917], [8.007, 9.221, 20.588], [1.001, 7.468, 24.527], [2.781, 10.014, 21.312], [9.751, 6.315, 24.955], [9.755, 10.129, 23.428], [9.754, 1.064, 24.955], [1.002, 5.995, 23.139], [4.605, 2.965, 16.701], [4.5, 4.758, 16.034], [2.748, 2.309, 17.032], [4.444, 3.765, 20.723], [2.754, 3.509, 24.905], [1.003, 2.214, 24.532], [9.66, 9.107, 15.268], [9.515, 0.316, 18.05], [4.927, 7.126, 17.521], [9.502, 2.565, 21.042], [9.871, 4.43, 15.514], [1.748, 9.298, 13.835], [7.144, 6.623, 16.428], [4.972, 3.119, 18.716], [6.198, 7.716, 13.237], [3.426, 0.401, 14.915], [1.928, 6.056, 14.662], [0.894, 8.19, 17.826], [0.5, 4.055, 17.233], [3.554, 0.045, 12.046], [3.951, 5.465, 19.453], [8.223, 3.504, 16.207], [10.243, 6.572, 14.986], [6.913, 0.201, 15.782], [6.341, 9.998, 21.33], [6.134, 0.111, 18.617], [7.636, 7.255, 14.578], [8.178, 3.67, 19.171], [2.091, 5.821, 17.588], [8.422, 1.026, 19.913]]}, "structure_after_r2SCAN": {"cell_angstrom": [10.5, 10.5, 30.0], "elements": "O Si Si O O Si Si O O Si O O Si O O O O O Si O O O O O O O O O Si O O Si O O O Si Si O O O Si O O O Si O O Si O O Si Si Si O Si O O O O Si O O Si Si Si O Si Si O O O O Hf Hf O Hf Hf O O O Hf Hf O O O O O O O O O O Hf O O O Hf Hf Hf O O O O O O Hf O Hf O O O O O O O O O Hf Hf Hf O O O Hf O O O Hf O O Hf Hf Hf O O Hf O O Hf O O Hf O Hf Hg Hg O Hg O Hg Hg O Hg Hg O Hg Hg O O Hg Hg Hg O O O O O O", "tags": "100010111110100100110000101010101110111100001000010111000110101000100110121112112212122212122221121221112221121211222221211111121211212222111122111111111111111111111111", "positions_angstrom": [[10.266, 0.053, 9.819], [2.773, 7.508, 5.926], [5.548, 6.995, 6.73], [3.584, 1.217, 7.671], [2.577, 1.199, 9.926], [3.217, 6.475, 8.437], [0.042, 4.934, 10.38], [2.987, 2.618, 12.02], [4.584, 10.06, 9.711], [4.813, 9.779, 11.313], [8.286, 2.535, 9.019], [2.497, 7.604, 7.526], [2.464, 1.181, 11.531], [8.548, 8.969, 5.768], [0.393, 4.509, 6.505], [0.406, 8.831, 11.856], [6.854, 7.806, 7.242], [10.115, 5.268, 8.868], [4.006, 0.989, 9.178], [4.98, 8.24, 11.674], [9.142, 8.653, 8.339], [6.147, 5.694, 5.969], [2.276, 0.732, 5.539], [8.913, 0.657, 7.305], [1.395, 4.056, 10.562], [10.33, 0.14, 5.161], [0.933, 0.887, 12.004], [8.212, 4.478, 7.212], [10.354, 10.283, 11.417], [4.796, 1.503, 5.389], [9.253, 4.141, 10.981], [2.027, 4.667, 6.459], [2.726, 6.726, 9.977], [8.834, 10.433, 11.995], [5.15, 2.06, 9.63], [0.05, 9.358, 8.759], [5.346, 3.661, 9.402], [4.137, 6.861, 14.227], [6.147, 0.044, 11.899], [2.32, 7.508, 12.317], [6.69, 4.342, 6.669], [7.545, 0.778, 5.045], [4.416, 7.71, 5.774], [2.776, 3.269, 6.049], [7.521, 0.572, 11.254], [5.593, 3.934, 7.812], [2.401, 5.958, 5.491], [9.656, 5.201, 7.32], [9.346, 6.672, 6.709], [7.648, 2.161, 11.521], [8.824, 0.057, 5.773], [2.883, 4.044, 11.22], [1.44, 7.471, 10.863], [0.97, 8.324, 9.552], [1.202, 10.078, 5.866], [2.55, 5.073, 7.947], [4.798, 6.534, 8.091], [0.307, 6.308, 11.17], [4.012, 4.267, 10.066], [6.364, 1.635, 5.802], [6.659, 4.196, 10.204], [6.475, 1.238, 7.384], [7.995, 3.301, 10.429], [3.366, 1.736, 6.156], [7.773, 1.135, 8.368], [0.888, 9.844, 7.457], [2.908, 6.359, 13.307], [8.456, 7.984, 7.034], [6.737, 3.186, 5.557], [3.195, 5.082, 12.391], [7.486, 0.202, 9.661], [1.851, 8.677, 5.273], [4.537, -0.042, 20.427], [4.478, 2.009, 24.329], [9.716, 9.671, 21.208], [6.826, 1.965, 18.933], [1.694, 5.279, 19.47], [2.727, 0.86, 24.753], [5.75, 1.775, 20.6], [7.097, 9.31, 18.38], [2.725, 9.926, 23.225], [6.23, 9.925, 23.224], [8.94, 0.295, 15.74], [4.478, 3.262, 22.747], [6.984, 5.594, 18.169], [6.23, 8.552, 24.694], [9.728, 8.551, 24.705], [7.989, 8.514, 22.742], [1.186, 3.251, 18.93], [2.725, 6.113, 24.754], [4.792, 8.28, 19.59], [4.478, 0.537, 22.938], [9.725, 4.671, 23.23], [7.977, 5.79, 22.934], [6.229, 0.86, 24.752], [1.553, 7.189, 20.016], [8.579, 5.314, 19.615], [4.477, 7.259, 24.326], [4.486, 8.886, 17.632], [0.969, 8.513, 22.742], [7.98, 3.264, 22.745], [0.9, 0.091, 19.085], [6.735, 2.229, 16.82], [2.71, 8.187, 16.805], [0.977, 0.54, 22.936], [2.724, 4.673, 23.232], [4.476, 5.787, 22.939], [0.966, 8.992, 20.527], [7.533, 7.053, 20.195], [6.229, 3.301, 24.7], [9.773, 8.504, 19.002], [7.98, 0.54, 22.934], [10.192, 5.654, 18.61], [9.722, 4.521, 21.092], [0.976, 3.262, 22.75], [2.723, 8.552, 24.694], [6.227, 6.112, 24.752], [7.98, 2.007, 24.327], [6.227, 4.674, 23.229], [5.547, 6.402, 19.44], [4.478, 8.512, 22.742], [6.013, 4.813, 20.863], [3.236, 1.77, 20.407], [3.427, 6.203, 16.134], [4.992, 1.456, 15.039], [2.605, 4.4, 21.141], [3.634, -0.013, 18.548], [7.979, 7.259, 24.325], [5.214, 9.249, 15.806], [9.723, 3.299, 24.703], [2.249, 1.49, 18.735], [7.997, 9.006, 20.36], [0.974, 7.26, 24.326], [2.725, 9.78, 21.115], [9.724, 6.108, 24.754], [9.728, 9.921, 23.227], [9.727, 0.856, 24.755], [0.975, 5.788, 22.938], [4.598, 2.754, 16.52], [4.459, 4.538, 15.858], [2.733, 2.105, 16.863], [4.431, 3.479, 20.54], [2.727, 3.302, 24.705], [0.976, 2.006, 24.332], [9.523, 8.782, 15.137], [9.551, 0.104, 17.811], [4.908, 6.874, 17.408], [9.385, 2.336, 20.845], [9.914, 4.055, 15.255], [1.545, 9.227, 13.826], [7.147, 6.443, 16.353], [4.944, 2.912, 18.527], [6.167, 7.77, 13.25], [3.381, 0.161, 14.881], [1.904, 5.976, 14.557], [0.777, 7.848, 17.639], [0.525, 3.699, 16.989], [3.496, 0.002, 12.037], [3.859, 5.248, 19.395], [8.251, 3.186, 15.967], [10.179, 6.235, 14.912], [6.843, -0.018, 15.589], [6.326, 9.777, 21.137], [6.083, -0.128, 18.435], [7.62, 7.33, 14.6], [8.13, 3.429, 19.025], [2.084, 5.516, 17.448], [8.384, 0.767, 19.671]]}, "run_times": ["melt and quench of 2 cells with the learned potential PET-MAD, 64 runs (168 atoms): 2,185 to 7,542 s each on 4 vCPUs (AMD EPYC, Intel Xeon).", "r²SCAN relaxation, 117 runs (168 atoms): 182 to 1,627 s each on 16 vCPUs (AMD EPYC, Intel Xeon).", "HSE06 single point, 3 runs (168 atoms): 560 to 1,955 s each on 16 vCPUs (AMD EPYC, Intel Xeon)."]}